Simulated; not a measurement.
{"formula": "Eu6AsO12", "space_group": "R-3", "property": "electric field gradients and quadrupole couplings", "method": {"name": "r²SCAN", "program": "dft", "known_error": "In our tests on 74 crystals, none a known magnet or with a U, 83 quadrupole couplings lay typically 10% from the measured ones, but small ones can be far off, and in four salts with nearly degenerate d orbitals Fe's Mössbauer splittings were mostly 1.6 to 3 times too large."}, "notes": ["The gradients are for atoms at rest. Vzz is the tensor's principal value of largest size. A coupling is the size of eQVzz/h, for the isotope's tabulated quadrupole moment Q (Stone, IAEA, INDC(NDS)-0833, 2021). A site's number counts its element's sites in the structure's order.", "Spin–orbit coupling is left out, which can move the gradients at and beside Eu. In our tests it moved some heavy elements' by next to nothing, and Bi's in Bi₂Se₃ by over half.", "The gradients are those of the magnetic state, whose order, uneven filling of the orbitals or slight distortion can give a site a gradient or an asymmetry that the structure's symmetry forbids. Where it makes a site's atoms differ, the largest is given. An NQR line leaves out the hyperfine field of that order, which would split it.", "The remaining notes are on the crystal's structure and ground state.", "r²SCAN can make the volume of a compound of divalent Eu 5% too small. It also binds trivalent Eu too weakly, by about 0.6 eV for each Eu atom beyond its usual error, in our test against measurement.", "r²SCAN can choose the wrong magnetic order in a metal."], "caution": "Some of these results are doubtful; see the notes after them.", "values": {"sites": {"Eu": {"Vzz_1e21_V_per_m2": null}, "As": {"Vzz_1e21_V_per_m2": 1.9, "asymmetry": 0.0, "Vzz_axis": "along c", "isotope": "75As", "quadrupole_coupling_size_MHz": 14.3, "highest_NQR_line_MHz": 7.14}, "O1": {"Vzz_1e21_V_per_m2": -0.56, "asymmetry": 0.82, "isotope": "17O", "quadrupole_coupling_size_MHz": 0.347, "highest_NQR_line_MHz": 0.094}, "O2": {"Vzz_1e21_V_per_m2": 9.68, "asymmetry": 0.01, "isotope": "17O", "quadrupole_coupling_size_MHz": 5.99, "highest_NQR_line_MHz": 1.8}}}, "structure": {"cell": {"a": 9.796, "c": 9.456}, "sites": [["Eu", "18f", 0.0511, 0.2594, 0.6548], ["As", "3a", 0, 0, 0], ["O", "18f", 0.0345, 0.2273, 0.4037], ["O", "18f", 0.0436, 0.1792, 0.894]], "relaxed_in": "r²SCAN", "starting_structure": "a guess, made by putting other elements into a known structure and scaling its cell"}, "ground_state": {"method": "r²SCAN", "program": "dft", "energy_above_hull_meV_per_atom": 15, "magnetic_order": "ferromagnetic"}, "notes_on_the_results": {"notes": ["In 10²¹ V/m², Vzz comes out as −10.3 (asymmetry 0.65) at Eu. That isn't given as a value, since the f shell isn't half full, and this calculation can't be relied on for which of its orbitals are filled.", "By Löwdin's projections, As's p orbital along the axis of Vzz holds 0.66 electrons, and the two across it 0.66 each on average. These counts move charge from anions to cations, so they compare only between sites with like neighbours, and to about 0.03 electron. In our tests an imbalance of under 0.2 electron followed the gradient poorly.", "At O1 and O2, a coarser mesh of k-points may change the gradient by up to a quarter, or by 0.04 × 10²¹ V/m² where it is small.", "Where the asymmetry is near 1, Vzz's sign and axis say little.", "The remaining notes are on the crystal's structure and ground state.", "Its Eu has a moment of about 6 μB, which marks it as trivalent, or nearly so. The real trivalent ion has no moment in its ground state, since its orbital moment, which is left out here, cancels its spin. r²SCAN also puts its one empty majority-spin 4f level at or just above the Fermi level, which closes any real gap or makes it far too narrow.", "r²SCAN puts europium's filled 4f states too high, which often closes a gap, and then makes its magnetic order unreliable. In that functional the crystal's electrons nearly fill whole bands, so the real one may well be a semiconductor."]}, "run_times": {"this_property": ["r²SCAN single point with electric field gradients, 2 runs (19 atoms, spin-polarised): 90 s (325 k-points) and 3.2 min (896 k-points) on 16 vCPUs (Intel Xeon).", "r²SCAN single point (19 atoms, 432 k-points, spin-polarised): 3.0 min on 16 vCPUs (Intel Xeon).", "Together these used 2.1 vCPU-hours."]}}